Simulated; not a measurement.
{"formula": "C16H23N3O6", "space_group": "P1", "property": "orbital make-up of the electronic states", "method": {"name": "r²SCAN+rVV10, with Löwdin's projections of the states", "program": "our DFT code", "known_error": "In our tests on 61 crystals, our DFT code and VASP agreed within 0.05 eV on a centre and 1 point on a share nine times in ten, but another choice of orbitals often changes a share by 10 to 60% of itself, and typically moves a centre by 0.1 eV, or by 0.3 for an early metal's d and 0.7 for a metal's p."}, "notes": ["Our DFT code projects the states on free atoms' orbitals, made orthogonal by Löwdin's method, and our own script averages over energy, so counts and shares are approximate.", "A shell's centre is the mean energy of the middle 80% of its filled states, over all its element's atoms, and its marks are the means around their 10% and 90% points. Its count includes its share of the bonds, so a formally empty shell has one too.", "Energies are from the valence-band top, and states are counted down to −12 eV. A shell may have gaps between its marks, so its centre is a mean and needn't be a level. Weight in a distant band can pull a mark far out, and the centre too.", "The shares of the highest filled and the lowest empty state are means over any states that are degenerate with them. Those within 0.3 eV can differ, since a flatter band nearby can outweigh that state.", "The rest of the states lies in shells that aren't named, such as most elements' outer s, or in no orbital, as between the atoms.", "The remaining notes are on the crystal's structure and ground state.", "In a crystal of molecules, the gap in r²SCAN+rVV10 was typically 35 to 45% narrower than by G₀W₀ in our tests."], "caution": "Some of these results are doubtful; see the notes after them.", "structure": {"cell": {"a": 5.256, "b": 5.589, "c": 14.415, "alpha": 80.32, "beta": 84.22, "gamma": 74.77}, "sites": [["C", "1a", 0, 0, 0], ["C", "1a", 0.0133, 0.089, 0.3226], ["C", "1a", 0.1217, 0.5935, 0.8989], ["C", "1a", 0.1331, 0.7799, 0.4635], ["C", "1a", 0.1833, 0.2249, 0.2527], ["C", "1a", 0.2211, 0.7993, 0.0199], ["C", "1a", 0.281, 0.5962, 0.9704], ["C", "1a", 0.2773, 0.2352, 0.5849], ["C", "1a", 0.3116, 0.4884, 0.6002], ["C", "1a", 0.5497, 0.4418, 0.6595], ["C", "1a", 0.5909, 0.6177, 0.1133], ["C", "1a", 0.7148, 0.7933, 0.8105], ["C", "1a", 0.8013, 0.2738, 0.3724], ["C", "1a", 0.8419, 0.994, 0.9304], ["C", "1a", 0.8955, 0.7925, 0.8789], ["C", "1a", 0.899, 0.9229, 0.2739], ["H", "1a", 0.0578, 0.7781, 0.2468], ["H", "1a", 0.0214, 0.1464, 0.6832], ["H", "1a", 0.0618, 0.3538, 0.1992], ["H", "1a", 0.051, 0.4171, 0.8068], ["H", "1a", 0.1197, 0.2661, 0.537], ["H", "1a", 0.1339, 0.5829, 0.6392], ["H", "1a", 0.2774, 0.3317, 0.2892], ["H", "1a", 0.3346, 0.0914, 0.2171], ["H", "1a", 0.4506, 0.4399, 0.9848], ["H", "1a", 0.4134, 0.8024, 0.6925], ["H", "1a", 0.4613, 0.1266, 0.5545], ["H", "1a", 0.5235, 0.6894, 0.4928], ["H", "1a", 0.532, 0.4425, 0.1373], ["H", "1a", 0.542, 0.9522, 0.8019], ["H", "1a", 0.6749, 0.6699, 0.1706], ["H", "1a", 0.6758, 0.1785, 0.4214], ["H", "1a", 0.6704, 0.1469, 0.9129], ["H", "1a", 0.6779, 0.4051, 0.32], ["H", "1a", 0.7374, 0.595, 0.0539], ["H", "1a", 0.7621, 0.8373, 0.3213], ["H", "1a", 0.7933, 0.0372, 0.2137], ["H", "1a", 0.8895, 0.3827, 0.4101], ["H", "1a", 0.9631, 0.1577, 0.0384], ["O", "1a", 0.1899, 0.3978, 0.8511], ["O", "1a", 0.2072, 0.9335, 0.3893], ["O", "1a", 0.2161, 0.0986, 0.6729], ["O", "1a", 0.3677, 0.8188, 0.089], ["O", "1a", 0.7124, 0.2365, 0.6675], ["O", "1a", 0.9084, 0.7567, 0.4845], ["N", "1a", 0.3461, 0.6506, 0.5125], ["N", "1a", 0.5589, 0.6349, 0.7017], ["N", "1a", 0.7521, 0.6111, 0.7619]], "relaxed_in": "r²SCAN+rVV10", "starting_structure": "a measured one from the Crystallography Open Database"}, "values": {"filled_shells": {"C 2p": {"electrons_per_atom": 2.6, "centre_eV": -5.54, "lower_mark_eV": -9.2, "upper_mark_eV": -2.1}, "H 1s": {"electrons_per_atom": 0.6, "centre_eV": -5.83, "lower_mark_eV": -9.9, "upper_mark_eV": -3.2}, "O 2p": {"electrons_per_atom": 4.5, "centre_eV": -4.43, "lower_mark_eV": -8.7, "upper_mark_eV": -1.4}, "N 2p": {"electrons_per_atom": 3.5, "centre_eV": -5.53, "lower_mark_eV": -10.3, "upper_mark_eV": -1.0}}, "shares_within_0.3_eV_of_the_valence_band_top_percent": {"C 2p": 48, "N 2p": 27, "O 2p": 22, "H 1s": 1, "the rest": 1}, "shares_within_0.3_eV_of_the_conduction_band_bottom_percent": {"C 2p": 66, "N 2p": 19, "O 2p": 11, "H 1s": 1, "the rest": 4}, "shares_of_the_highest_filled_state_percent": {"C 2p": 47, "N 2p": 27, "O 2p": 24, "H 1s": 1, "the rest": 2}, "shares_of_the_lowest_empty_state_percent": {"C 2p": 67, "N 2p": 16, "O 2p": 11, "H 1s": 1, "the rest": 4}}, "ground_state": {"method": "r²SCAN+rVV10", "program": "our DFT code", "energy_above_hull_meV_per_atom": 189, "magnetic_order": "none"}, "notes_on_the_results": {"notes": ["What a shell has below the lowest energy that is counted, as in the 2s bands of N, O and F, is left out, so its count can be short. That limit may run through a band here, so the marks and centres of N 2p may depend on it.", "The remaining notes are on the crystal's structure and ground state.", "Its volume ends 5% smaller than in the measured structure from which it began. The calculation leaves out thermal and zero-point expansion."]}, "run_times": {"this_property": ["Our DFT code, r²SCAN+rVV10 single point with density of states (48 atoms, 75 k-points, 484-point k-mesh for the density of states): 2.9 min on 16 vCPUs (AMD EPYC)."]}}